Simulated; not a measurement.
{"formula": "RbMgF3", "space_group": "P6_3/mmc", "property": "point defect", "of": {"defect": "O on F's site", "site": ["F", "12k", 0.1659, 0.3318, 0.5797]}, "method": {"name": "r²SCAN supercell at one k-point, searched from several starting structures in PBEsol, corrected for its size, and set against HSE06's band edges", "program": "VASP 6.6.1, with our DFT code for the band edges and the permittivity, and pydefect 0.10.1 for the correction", "known_error": "Twenty-four acceptors' levels were 0.26 eV from measured ones on average, and mostly too deep; formation energies were 0.5 eV off for Schottky and Frenkel pairs, nearly all in halides, and a like calculation of neutral oxygen vacancies was 0.8 eV off."}, "notes": ["Only the nearest neighbours are listed, so longer bonds may be left out.", "The remaining notes are on the crystal's structure and ground state.", "The gap of a halide in r²SCAN is typically 25 to 35% too narrow, by our tests."], "caution": "Some of these results are doubtful; see the notes after them.", "structure": {"cell": {"a": 5.827, "c": 14.191}, "sites": [["Rb", "2b", 0, 0, 0.25], ["Rb", "4f", "1/3", "2/3", 0.0977], ["Mg", "2a", 0, 0, 0], ["Mg", "4f", "1/3", "2/3", 0.6528], ["F", "6h", 0.5202, 0.0404, 0.25], ["F", "12k", 0.1659, 0.3318, 0.5797]], "relaxed_in": "r²SCAN", "starting_structure": "a calculated one from the Materials Project"}, "values": {"stable_charges": null, "transition_levels": null, "formation_energy_with_fermi_level_at_valence_band_top_eV": null, "formation_energy_with_fermi_level_in_mid_gap_eV": null}, "ground_state": {"method": "r²SCAN", "program": "our DFT code", "energy_above_hull_meV_per_atom": 0, "magnetic_order": "none"}, "notes_on_the_results": {"notes": ["Charges from +3 to −1 were calculated, in a supercell of 90 atoms whose images lie 10.1 Å apart. There, at one mean-value k-point, away from Γ, VASP relaxed 19 defect structures with PBEsol, and then, with r²SCAN, the best at each charge that the defect held. A relaxation stops, often at its first step in the second functional, once it is predicted to gain under 4 meV more in the first or 8 meV in the second, and that gain is counted. One that runs out of steps may have up to 50 meV left. The size correction (after Kumagai and Oba) uses a static permittivity of 5.6 to 6.0 by axis. Of two sites it is on the one that is lowest at a charge of −1, by 0.32 eV in PBEsol. Its other charges were started only there, and on another site its levels may differ.", "The band edges are HSE06's, by our DFT code, 9.3 eV apart. Aligned by the mean electrostatic potential, HSE06's valence-band top lies 1.10 eV below r²SCAN's, and its conduction-band bottom 0.19 eV above r²SCAN's, whose gap is 8.00 eV with the supercell's settings. Unless it is said below, a deep level stays put while those edges move, so its depth changes by that edge's shift.", "The defect's levels aren't settled, since at a charge of +1 a run didn't finish or didn't settle.", "The study goes on without counting those runs of the defect, so none of the numbers below is settled. As the Fermi level rises through the gap, the defect's charge goes from +1 to 0, then −1. (+1/0) lies 0.91 eV above the valence-band top and 8.39 eV below the conduction-band bottom. (0/−1) lies 4.90 eV above the valence-band top and 4.39 eV below the conduction-band bottom. A missing state could only deepen the acceptor level.", "At a charge of −1, it has 2 Mg at 1.90 Å, where F had 2 Mg at 1.98 to 2.02 Å. At a charge of 0, with one unpaired electron and 92% of the atoms' spin on one O, it has 2 Mg at 2.05 Å and 3 Rb at 2.92 to 2.96 Å, where F had 2 Mg at 1.98 to 2.02 Å and 3 Rb at 2.93 Å. At a charge of +1, it has 1 F at 1.51 Å and 2 Mg at 2.08 to 2.15 Å, where F had 2 Mg at 1.98 to 2.02 Å, and one F atom has moved 1.3 Å towards the defect's site.", "Formation energy, not settled: 1.63 eV with the Fermi level in mid-gap (0.72 eV at the valence-band top and −2.76 eV at the conduction-band bottom), under the conditions of growth that favour the defect most, with chemical potentials, counted from the elements at 0 K, of −1.10 eV for O and −3.45 eV for F, in equilibrium with O₂ gas at 1000 K and 1 bar, solid Rb₄Mg₃F₁₀ from Alexandria and solid MgO from the Materials Project. Where the energy is below zero, the defect would form until it had moved the Fermi level.", "At a charge of −1 the defect can capture a hole from the valence-band top, which frees 4.90 eV. Its luminescence isn't settled, since its levels aren't, so these numbers are only for information. The atoms then move, by 2.4 amu^½ Å in mass-weighted distance, and give 1.35 eV to phonons, so the emission peaks at 3.55 eV. Of that relaxation, 0.53 eV is the correction for the cell's size, mostly for the ions' polarisation beyond it. The motion and its forces are only those within the cell. By the forces that set off that motion, the phonons' mean energy is 53 meV, and so the Huang–Rhys factor is 25. That makes the band 0.63 eV wide at half its height in the cold, and 0.72 eV at 300 K. The two states' parabolas cross 2.3 eV up, which is the classical barrier to capture without light. Any error in HSE06's gap passes into these energies.", "At a charge of +1 at least one starting structure didn't settle, or rearranged the whole cell, and is left out.", "Another form of this crystal is 4 meV per atom lower, so this one may be unstable to a distortion that this supercell can't hold."]}, "run_times": {"this_property": ["Our DFT code, r²SCAN single point (30 atoms, 32 k-points): 17 s on 4 vCPUs (AMD EPYC).", "Our DFT code, HSE06 single point (30 atoms, 32 k-points): 97 s on 16 vCPUs (AMD EPYC).", "Our DFT code, r²SCAN single point with band energies (30 atoms, 50 k-points, bands at 4 k-points): 20 s on 4 vCPUs (AMD EPYC).", "Our DFT code, r²SCAN DFPT Γ-point phonons, permittivity and Born charges with their ground state (30 atoms, 32 k-points, further k-points of its own for the field's response): 47 s on 16 vCPUs (AMD EPYC).", "pydefect, finite-size charge corrections, 19 runs: 2 to 4 s each on 4 vCPUs (AMD EPYC), summing to 52 s.", "Its runs, timed or not, include those on the perfect crystal, and any on an element, but not those behind its hull of competing phases."]}}